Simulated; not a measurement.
{"formula": "BaB2Se4", "space_group": "Cc", "property": "point defect", "of": {"defect": "Si on B's site", "site": ["B", "4a", 0.0821, 0.4798, 0.9101]}, "method": {"name": "HSE06 supercell at one k-point, with the atoms held where r²SCAN+rVV10 left them after a search in PBEsol, and corrected for its size", "program": "VASP 6.6.1, with our DFT code for the band gap and the permittivities, and pydefect 0.10.1 for the correction"}, "notes": ["Charges from +1 to −1 were calculated, in a supercell of 56 atoms whose images lie 11.7 Å apart. There, at one mean-value k-point, away from Γ, VASP relaxed 13 defect structures with PBEsol, and then, with r²SCAN+rVV10, the best at each charge that the defect held. A relaxation stops, often at its first step in the second functional, once it is predicted to gain under 4 meV more in the first or 8 meV in the second, and that gain is counted. One that runs out of steps may have up to 50 meV left. The size correction (after Kumagai and Oba) uses a static permittivity of 9.0 to 10.7 by axis. Of two sites it is on the one that is lowest at a charge of +1, by 0.17 eV in PBEsol. Its other charges were started only there, and on another site its levels may differ.", "Only the nearest neighbours are listed, so longer bonds may be left out.", "The remaining notes are on the crystal's structure and ground state.", "The gap in r²SCAN+rVV10 is typically 20 to 30% too narrow, by our tests."], "caution": "Some of these results are doubtful; see the notes after them.", "values": {"host_band_gap_eV": 2.92, "stable_charges": null, "transition_levels": [{"charges": "+1/-1", "above_valence_band_eV": null, "below_conduction_band_eV": null}]}, "structure": {"cell": {"a": 6.927, "b": 16.517, "c": 6.38, "beta": 112.34}, "sites": [["Ba", "4a", 0, 0.1556, 0], ["B", "4a", 0.0821, 0.4798, 0.9101], ["B", "4a", 0.3109, 0.1352, 0.588], ["Se", "4a", 0.105, 0.2191, 0.5301], ["Se", "4a", 0.2712, 0.4854, 0.7311], ["Se", "4a", 0.3088, 0.0475, 0.7906], ["Se", "4a", 0.4904, 0.1399, 0.4133]], "relaxed_in": "r²SCAN+rVV10", "starting_structure": "a guess, made by putting other elements into another crystal's structure, and relaxing or resizing it with learned potentials"}, "ground_state": {"method": "r²SCAN+rVV10", "program": "our DFT code", "energy_above_hull_meV_per_atom": 0, "magnetic_order": "none"}, "notes_on_the_results": {"notes": ["VASP then ran HSE06 on two of the defect's structures and on the perfect cell, with the atoms held. Those are the states that were stable in r²SCAN or might become so, and the hybrid hasn't tested any other charge. The valence-band top is the perfect cell's highest level, moved by r²SCAN's step from its k-point to the true top, and the gap of 2.9 eV is HSE06's by our DFT code.", "As the Fermi level rises through the gap, the defect's charge seems to go from +1 to −1. (+1/−1) isn't settled: at a charge of 0, the search for a trapped electron found only one that has at most a quarter of its orbital on any one atom, and whose depth this method can't give. Such a carrier can still be a small polaron that one atom shares with its neighbours. By r²SCAN or r²SCAN+rVV10, with the self-interaction taken out, most that we examined had over two thirds of their orbital on seven atoms. Whatever that state's energy, the charges +1 and −1 cross 2.48 eV above the valence-band top and 0.45 eV below the conduction-band bottom, so the donor level is at least that deep. The charge of −1 may not be stable at all, since the state at a charge of 0 may lie lower.", "Counting from the valence-band top, the study from r²SCAN+rVV10's energies, in the same gap, has (+1/−1) unsettled at 2.41 eV. Not all of that study's levels are settled.", "At a charge of +1, it has 4 Se at 2.23 to 2.27 Å, where B had 4 Se at 2.04 to 2.08 Å. At a charge of −1, it has 4 Se at 2.39 to 2.86 Å, where B had 4 Se at 2.04 to 2.08 Å, and lies 0.3 Å off the site, and one Se atom has moved 1.0 Å away from the defect's site.", "HSE06 often makes so wide a gap too narrow, by a few tenths of an eV or, in the widest, by over 2 eV, so levels may lie further from one edge or both than is given, and one just inside the true gap may be missed."], "on_the_method": {"known_error": "Twenty donors' levels were 0.13 eV from measured ones on average, but the eight deeper than 0.1 eV were 0.3 off and the worst 1.2."}}, "run_times": {"this_property": ["Our DFT code, r²SCAN single point, 2 runs (14 atoms): 16 s (32 k-points) and 33 s (120 k-points) on 4 vCPUs (AMD EPYC).", "Our DFT code, r²SCAN single point with band energies (14 atoms, 32 k-points, bands at 80 k-points): 21 s on 16 vCPUs (AMD EPYC).", "Our DFT code, r²SCAN single point with band energies, 2 runs (14 atoms, 32 k-points): 22 s (bands at 15 k-points) and 26 s (bands at 25 k-points) on 4 vCPUs (AMD EPYC).", "Our DFT code, HSE06 single point with band energies (14 atoms, 32 k-points, bands at 3 k-points): 2.9 min on 16 vCPUs (AMD EPYC).", "Our DFT code, r²SCAN single point with band energies (14 atoms, 60 k-points, bands at 4 k-points): 22 s on 4 vCPUs (AMD EPYC).", "Our DFT code, r²SCAN DFPT Γ-point phonons, permittivity and Born charges with their ground state (14 atoms, 48 k-points, further k-points of its own for the field's response): 75 s on 16 vCPUs (AMD EPYC).", "pydefect, finite-size charge corrections, 22 runs: 2 to 3 s each on 4 vCPUs, summing to 51 s.", "Its runs, timed or not, include those on the perfect crystal, and the semilocal search for the defect's structures."]}}